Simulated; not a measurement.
{"formula": "WSe2", "space_group": "P6_3/mmc", "property": "point defect", "of": {"defect": "S on Se's site"}, "method": {"name": "HSE06 supercell at one k-point, with the atoms relaxed from where r²SCAN+rVV10 left them after a search in PBEsol, and corrected for its size, with r²SCAN+rVV10's changes of energy in a larger supercell of 114 atoms", "program": "VASP 6.6.1, with our DFT code for the band gap and the permittivities, and pydefect 0.10.1 for the correction", "known_error": "This sort of defect wasn't checked systematically, but donors' levels deeper than 0.1 eV were 0.3 eV from measured ones on average, and anion vacancies' 0.5 eV; those tests had no larger supercell and no relaxation in the hybrid. This method failed a later check on impurities of many sorts, though it would have passed without the cases in Ge. It missed 11 of 52 measured levels, and we allowed at most a fifth. With each missed one put at a band edge, it was off by 17% of the gap on average, and a guess of mid-gap by 24%. That leaves out 54 more, which it hadn't settled or hadn't been run for. Of the 33 in hosts other than Ge it missed 2, and was off by 9%, against that guess's 24%."}, "notes": ["Charges from +2 to −2 were calculated, in a supercell of 54 atoms whose images lie 9.9 Å apart. There, at one mean-value k-point, away from Γ, VASP relaxed 15 defect structures with PBEsol, and then, with r²SCAN+rVV10, the best at each charge that the defect held. A relaxation stops, often at its first step in the second functional, once it is predicted to gain under 4 meV more in the first or 8 meV in the second, and that gain is counted. One that runs out of steps may have up to 50 meV left. The size correction (after Kumagai and Oba) uses a static permittivity of 6.4 to 14.6 by axis.", "An electron that might trap itself beside it wasn't sought. Only the nearest neighbours are listed, so longer bonds may be left out.", "The remaining notes are on the crystal's structure and ground state.", "The gap in r²SCAN+rVV10 is typically 20 to 30% too narrow, by our tests."], "values": {"host_band_gap_eV": 1.52, "stable_charges": [0], "transition_levels": []}, "structure": {"cell": {"a": 3.3, "c": 13.149}, "sites": [["W", "2c", "1/3", "2/3", 0.25], ["Se", "4f", "1/3", "2/3", 0.6233]], "relaxed_in": "r²SCAN+rVV10", "starting_structure": "a measured one from the Crystallography Open Database"}, "ground_state": {"method": "r²SCAN+rVV10", "program": "our DFT code", "energy_above_hull_meV_per_atom": 0, "magnetic_order": "none"}, "notes_on_the_results": {"notes": ["VASP then relaxed the perfect cell and one of the defect's structures in HSE06, on the same lattice but without dispersion forces. The perfect cell's atoms moved by up to 0.02 Å, which gained 0.13 eV, and the defect's structures were given the same moves beforehand. The valence-band top is the perfect cell's highest level, moved by r²SCAN's step from its k-point to the true top. The gap of 1.52 eV is HSE06's by our DFT code on r²SCAN's structure, plus the 0.02 eV by which relaxing widened it at the cell's k-point. These values leave out spin–orbit coupling, which narrows the ground state's gap by 0.08 eV.", "With r²SCAN+rVV10, VASP also relaxed the states that are stable or nearly so in a larger supercell, of 114 atoms whose images lie 14.4 Å apart, and corrected them likewise. That changed their energies by 0.00 eV at 0. HSE06 wasn't run in that cell, and its energies at those charges are given the same changes.", "The defect is neutral at every Fermi level, with no level found in the gap. No positive state was found to be stable in the gap. No negative state was found to be stable in the gap.", "Counting from the valence-band top, the study from r²SCAN+rVV10's energies, in HSE06's gap of 1.50 eV on r²SCAN's structure, has no level in the gap.", "At a charge of 0, it has 3 W at 2.39 Å, where Se had 3 W at 2.52 Å.", "The defect's own relaxation in HSE06 gained 0.00 eV at 0.", "The functionals r²SCAN+rVV10 and HSE06 agree that this defect stays neutral, with no donor or acceptor level. These results aren't independent: the hybrid starts from r²SCAN+rVV10's structures and spins and tries no other charge, and r²SCAN+rVV10 takes HSE06's band edges. The defect wasn't calculated in DD-RSH-CAM.", "Across a series of dopants on Se's site in this crystal, r²SCAN+rVV10 and HSE06 mostly agree on the trend of the levels that both give as values. Among 6 dopants, 19 pairs of those levels have the same charges and lie at least 5% of the gap apart in some functional, and both put 18 of these pairs in the same order. That leaves out any level that one of them doesn't settle, on which they may agree less. On whether a dopant can turn positive, negative, both or neither anywhere in the gap, they agree for 8 of the 8 whose stable charges both give. DD-RSH-CAM has too few of those levels to be compared."]}, "run_times": {"this_property": ["Our DFT code, r²SCAN single point, 2 runs (6 atoms): 4 s (363 k-points) and 6 s (98 k-points) on 4 vCPUs.", "Our DFT code, r²SCAN single point with band energies, 3 runs (6 atoms): from 4 s (98 k-points, bands at 27 k-points) to 15 s (243 k-points, bands at 4 k-points) on 4 vCPUs, summing to 28 s.", "Our DFT code, HSE06 single point with band energies (6 atoms, 128 k-points, bands at 3 k-points): 21 s on 16 vCPUs (AMD EPYC).", "Our DFT code, r²SCAN DFPT Γ-point phonons, permittivity and Born charges with their ground state (6 atoms, 128 k-points, further k-points of its own for the field's response): 44 s on 4 vCPUs (AMD EPYC 9R45).", "pydefect, finite-size charge corrections, 13 runs: 2 to 3 s each on 4 vCPUs (AMD EPYC), summing to 37 s.", "Its runs, timed or not, include those on the perfect crystal, and the semilocal search for the defect's structures."]}}